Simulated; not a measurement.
{"formula": "PtNb8Se20", "space_group": "C2/m", "property": "one free layer's structure and bands, and the energy to peel it off the crystal", "method": {"name": "r²SCAN+rVV10", "program": "dft", "known_error": "Layers with moments or a Hubbard U are all but untested against measurement, and in our tests of r²SCAN+rVV10 on others its exfoliation energies lay within the wide scatter of measurements for three crystals and 35% under the one measurement for a fourth, and of gapless layers only graphene has been compared, whose work function it put 0.3 eV too low."}, "notes": ["The layer's values leave out spin–orbit coupling.", "The free layer keeps the order of spins that it has within the crystal, and no other was tried.", "r²SCAN can give a metal moments that the real one lacks, so the layer's may be false, and so may the bands that it has with them.", "The shortest contact between the crystal's layers is Se–Se.", "The layer was relaxed with about 14 Å of vacuum between its images, keeping its symmetry, and wasn't tested for distortions or unstable vibrations. Its cell is converged to about 0.3% by its stress, with any steps made between relaxations in fixed cells.", "The space group and the ground state are the bulk crystal's, as are the sizes of the errors in the later notes, though their warnings about the method hold for the layer too.", "The remaining notes are on the crystal's structure and ground state.", "r²SCAN+rVV10 can give a metal moments that are too large, or that the real one lacks, and can choose the wrong order."], "values": {"exfoliation_energy_meV_per_Å2": 21.9, "exfoliation_energy_meV_per_atom": 64, "layer_band_gap_eV": 0.0, "layer_states_at_fermi_level_per_eV_per_atom": 0.21, "layer_work_function_eV": 5.13, "layer_magnetic_order": "antiferromagnetic", "layer_thickness_between_outermost_nuclei_Å": 7.77, "layer_strain_when_freed_percent": {"least": -1.7, "greatest": 0.0}, "layer_spacing_in_the_crystal_Å": 7.77, "shortest_contact_between_layers_Å": 3.37}, "structure": {"free_layer": {"layer_group_in_its_standard_setting": "c2/m11", "cell": {"a": 3.462, "b": 24.04, "gamma": 94.13}, "columns": ["element", "x", "y", "height_Å", "moment_within_its_sphere_μB"], "atoms": [["Pt", 0.0, 0.0, 0.0, 0.0], ["Nb", 0.3236, 0.6471, -2.292, 0.04], ["Nb", 0.7416, 0.4831, -1.946, 0.0], ["Nb", 0.8848, 0.7697, -1.503, 0.38], ["Nb", 0.4452, 0.8903, -0.709, 0.36], ["Nb", 0.5548, 0.1097, 0.709, -0.36], ["Nb", 0.1152, 0.2303, 1.503, -0.38], ["Nb", 0.2585, 0.5169, 1.946, 0.0], ["Nb", 0.6764, 0.3529, 2.292, -0.04], ["Se", 0.2314, 0.4628, -3.886, 0.0], ["Se", 0.8536, 0.7072, -3.626, 0.01], ["Se", 0.7893, 0.5786, -3.413, 0.01], ["Se", 0.4141, 0.8282, -2.849, 0.0], ["Se", 0.1992, 0.3983, -2.119, 0.0], ["Se", 0.9737, 0.9474, -2.096, 0.0], ["Se", 0.0447, 0.0895, -1.178, 0.0], ["Se", 0.2744, 0.5487, -0.727, 0.0], ["Se", 0.8356, 0.6713, -0.417, 0.01], ["Se", 0.6042, 0.2084, -0.376, 0.0], ["Se", 0.3958, 0.7916, 0.376, 0.0], ["Se", 0.1644, 0.3287, 0.417, -0.01], ["Se", 0.7256, 0.4513, 0.727, 0.0], ["Se", 0.9553, 0.9105, 1.178, 0.0], ["Se", 0.0263, 0.0527, 2.096, 0.0], ["Se", 0.8008, 0.6017, 2.119, 0.0], ["Se", 0.5859, 0.1718, 2.849, 0.0], ["Se", 0.2107, 0.4214, 3.413, -0.01], ["Se", 0.1464, 0.2928, 3.626, -0.01], ["Se", 0.7686, 0.5372, 3.886, 0.0]], "relaxed_in": "r²SCAN+rVV10"}, "bulk_crystal": {"cell": {"a": 20.345, "b": 3.461, "c": 19.449, "beta": 106.71}, "sites": [["Pt", "2a", 0, 0, 0], ["Nb", "4i", 0.1709, 0, 0.8106], ["Nb", "4i", 0.2299, 0, 0.2792], ["Nb", "4i", 0.3485, 0, 0.5568], ["Nb", "4i", 0.4218, 0, 0.0928], ["Se", "4i", 0.0212, 0, 0.1311], ["Se", "4i", 0.0512, 0, 0.3893], ["Se", "4i", 0.0968, 0, 0.5154], ["Se", "4i", 0.1218, 0, 0.0101], ["Se", "4i", 0.1699, 0, 0.6763], ["Se", "4i", 0.2447, 0, 0.4277], ["Se", "4i", 0.2931, 0, 0.0861], ["Se", "4i", 0.3018, 0, 0.8257], ["Se", "4i", 0.3605, 0, 0.699], ["Se", "4i", 0.4294, 0, 0.2295]], "relaxed_in": "r²SCAN+rVV10", "starting_structure": "a calculated one from the Materials Project"}}, "ground_state": {"method": "r²SCAN+rVV10", "program": "dft", "energy_above_hull_meV_per_atom": 0, "magnetic_order": "antiferromagnetic"}, "run_times": {"this_property": ["r²SCAN+rVV10 single point, 8 runs (spin-polarised): from 2.3 min (29 atoms, 48 k-points, cell with vacuum) to 11 min (58 atoms, 240 k-points) on 16 vCPUs (AMD EPYC), summing to 67 min.", "r²SCAN+rVV10 relaxation in a fixed cell, 4 runs (29 atoms, 48 k-points, spin-polarised, cell with vacuum, 6 steps): 3.1 to 4.5 min each on 16 vCPUs (AMD EPYC), summing to 15 min.", "r²SCAN+rVV10 single point with band energies (29 atoms, 48 k-points, bands at 53 k-points, spin-polarised, cell with vacuum): 5.6 min on 16 vCPUs (AMD EPYC).", "Together these used 24 vCPU-hours."]}}